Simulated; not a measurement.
{"formula": "Zn3Sn2O7", "space_group": "Cmc2_1", "property": "dielectric response", "method": {"name": "r²SCAN perturbation theory, at 0 K", "program": "dft", "known_error": "In our tests against measurements, in r²SCAN, electronic permittivities of main-group and closed-shell compounds were typically 4% too high (65 crystals)."}, "notes": ["The indices and the reflectance, at normal incidence, hold well below the gap and above the vibrations, and the polarisability is by Clausius and Mossotti's relation. A single permittivity is a mean over directions, and the single index and the reflectance follow from the mean electronic permittivity. The principal indices are listed lowest first, and the birefringence is their spread.", "Tensors have x along a and y in the plane of a and b, and a Born tensor is that of the atom at its site's listed position, with a row for each direction of the field. An element's sites are numbered in the structure's order.", "The listed frequencies are harmonic, at Γ and transverse, with each degenerate set given once. Stability away from Γ wasn't calculated.", "The values leave out spin–orbit coupling.", "The remaining notes are on the crystal's structure and ground state.", "The gap of an oxide of Zn, Cd, In or tetravalent Sn in r²SCAN is often half the real one."], "caution": "Some of these results are doubtful; see the notes after them.", "structure": {"cell": {"a": 18.785, "b": 5.327, "c": 5.312}, "sites": [["Zn", "4a", 0, 0.2465, 0], ["Zn", "8b", 0.2045, 0.2764, 0.0667], ["Sn", "8b", 0.1038, 0.2473, 0.5294], ["O", "4a", 0, 0.1204, 0.6242], ["O", "8b", 0.0745, 0.4185, 0.2014], ["O", "8b", 0.1358, 0.0826, 0.8558], ["O", "8b", 0.2056, 0.3692, 0.4386]], "relaxed_in": "r²SCAN", "starting_structure": "a calculated one from the Alexandria database"}, "values": {"static_permittivity": null, "electronic_permittivity": 4.42, "ionic_permittivity": null, "refractive_index": 2.1, "principal_refractive_indices": [2.096, 2.098, 2.115], "birefringence": 0.018, "reflectance_below_the_gap": 0.126, "electronic_polarisability_Å3_per_formula_unit": 16.9, "static_permittivity_tensor": null, "electronic_permittivity_tensor": [[4.4, 0, 0], [0, 4.4, 0], [0, 0, 4.47]], "born_charges_e": [{"site": "Zn1", "mean": 2.33, "tensor": [[2.28, 0, 0], [0, 2.33, 0.13], [0, 0.19, 2.39]]}, {"site": "Zn2", "mean": 2.28, "tensor": [[2.38, -0.06, -0.08], [0.01, 2.2, 0.11], [-0.04, 0.14, 2.27]]}, {"site": "Sn", "mean": 4.17, "tensor": [[4.02, 0.12, -0.23], [-0.23, 4.3, -0.19], [-0.2, 0.18, 4.2]]}, {"site": "O1", "mean": -2.23, "tensor": [[-2.7, 0, 0], [0, -2.03, -0.09], [0, -0.21, -1.96]]}, {"site": "O2", "mean": -2.19, "tensor": [[-1.91, -0.12, -0.19], [-0.1, -2.32, 0.37], [-0.09, 0.43, -2.33]]}, {"site": "O3", "mean": -2.18, "tensor": [[-1.84, -0.13, -0.19], [-0.15, -2.36, 0.33], [-0.13, 0.37, -2.34]]}, {"site": "O4", "mean": -2.14, "tensor": [[-2.44, -0.01, -0.01], [-0.02, -1.97, -0.06], [0.04, -0.19, -2.01]]}], "infrared_active_frequencies_cm-1": [27, 86, 116, 121, 124, 133, 145, 148, 164, 165, 170, 175, 187, 193, 194, 204, 211, 230, 243, 250, 262, 283, 286, 289, 299, 303, 304, 347, 380, 386, 405, 429, 436, 440, 448, 457, 470, 484, 489, 501, 520, 530, 556, 561, 575, 578, 611, 612, 618, 624, 666, 691], "permittivity_that_each_adds": null, "other_optical_frequencies_cm-1": [96, 107, 135, 147, 163, 179, 219, 266, 283, 421, 446, 486, 499, 532, 552, 653, 690], "highest_polar_longitudinal_frequency_cm-1": 710}, "ground_state": {"method": "r²SCAN", "program": "dft", "energy_above_hull_meV_per_atom": 55, "magnetic_order": "none"}, "notes_on_the_results": {"notes": ["The static permittivity is too unsure to count as a result. A polar vibration, at 27 cm⁻¹, is too near zero to tell whether the crystal would distort, since for such a vibration a real frequency under 27 cm⁻¹ can't be told from an imaginary one. As calculated, the static permittivity would be 147 along a, 14.3 along b and 16.3 along c, with a mean of 59.1. The polar vibrations' mean frequency, weighted by what each adds and taken over inverse squares, is only roughly 30 cm⁻¹.", "The lowest optical vibration's kinetic energy is 55% O, 29% Sn and 16% Zn, and the highest one's 100% O."]}, "run_times": {"this_property": ["r²SCAN DFPT Γ-point phonons, permittivity and Born charges with their ground state (24 atoms, 75 k-points, further k-points of its own for the field's response): 19 min on 4 vCPUs (Intel Xeon Platinum 8124M).", "r²SCAN DFPT Γ-point phonons with their ground state (24 atoms, 224 k-points): 4.6 min on 16 vCPUs (Intel Xeon 6975P-C).", "Together these used 2.5 vCPU-hours."]}}